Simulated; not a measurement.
{"formula": "Tc", "space_group": "P6_3/mmc", "property": "the elastic constants, and the bulk, shear and Young's moduli", "method": {"name": "small strains, starting from the crystal as relaxed in r²SCAN+D3", "program": "our DFT code", "run_in": "r²SCAN+D3", "as_run": ["Our DFT code strained the relaxed crystal, in r²SCAN+D3."], "in_general": "The cell is strained slightly along each independent direction, its atoms are relaxed, and the elastic constants are read from the stresses, in the ground state's own method and magnetic order. The moduli are Hill's means for a dense polycrystal at 0 K. They say how a perfect crystal gives at first, and nothing of when it yields or breaks. Our DFT code, VASP or ABINIT gives the forces and stresses, and our own scripts fit the constants to them. Outside our DFT code they also relax the atoms, and they correct VASP's stress for its cutoff."}, "notes": ["Our DFT code strained the relaxed crystal, in r²SCAN+D3."], "values": {"bulk_modulus_in_GPa": 328, "shear_modulus_in_GPa": 137, "Young's_modulus_in_GPa": 361}, "structure": {"cell": {"a": 2.726, "c": 4.365}, "sites": [["Tc", "2c", "1/3", "2/3", 0.25]], "relaxed_in": "r²SCAN+D3", "starting_structure": "a measured one from the Crystallography Open Database"}, "notes_on_the_results": {"notes": ["Elastic constants in GPa (atoms relaxed under strains of about 2%, x along a and y in the plane of a and b): C₁₁ = 522, C₁₂ = 262, C₁₃ = 197, C₃₃ = 592, C₄₄ = 120.", "A polycrystal, by Hill's mean: bulk modulus 328 GPa, shear modulus 137 GPa, Young's modulus 361 GPa, Poisson's ratio 0.32."]}, "run_times": {"this_calculation": ["Our DFT code, r²SCAN+D3 relaxation in a fixed cell for the elastic constants, 4 runs (2 atoms, 17,100 k-points): from 5 s (1 step) to 98 s (10 steps) on 16 vCPUs (AMD EPYC), summing to 3.0 min."]}}